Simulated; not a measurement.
{"formula": "BaCu2Ga2Al", "space_group": "Cmcm", "property": "optical response and colour of a metal", "method": {"name": "r²SCAN", "program": "dft", "known_error": "In our tests on 21 metals, its reflectance near 633 nm missed the measured one by 4 percentage points in the median, but by 19 to 28 in copper, TiN and AuAl₂, and in an earlier test by 38 in VN."}, "notes": ["The spectrum is that of independent particles, without local fields or spin–orbit coupling. The free electrons' damping isn't calculated, but taken as 0.1 eV. The transitions between bands are smeared by 0.1 eV, and their lifetimes, which would smooth peaks and dips, are left out.", "A reflectance is a flat surface's at normal incidence, and the colour is that of its mirror reflection in daylight. They and ε are means over polarisations. The film is free-standing and has that mean ε, and the sunlight is AM1.5G. The sphere is far smaller than the wavelength, and a value for a range is a mean over photon energy.", "r²SCAN puts the filled d bands of Cu too high, so any transitions from them begin too low, in a true metal by some tenths of an eV.", "The lowest plasmon is taken as the first energy at which ε₁ rises through zero with an ε₂ under 2, or under 5 if that zero is sharp. The strongest peak of energy loss can lie far higher. Over 8 eV ε₁ often grazes zero, so the plasmon can be many eV wide, and another zero could have counted. Its energy hasn't been tested against measurement."], "structure": {"cell": {"a": 10.745, "b": 8.102, "c": 5.155}, "sites": [["Ba", "4c", 0, 0.149, 0.25], ["Cu", "8e", 0.3007, 0, 0], ["Ga", "8g", 0.1965, 0.7744, 0.25], ["Al", "4c", 0, 0.5735, 0.25]], "relaxed_in": "r²SCAN", "starting_structure": "a calculated one from the Open Quantum Materials Database"}, "values": {"unscreened_plasma_energy_of_free_electrons_eV": 3.13, "least_unscreened_plasma_energy_over_polarisations_eV": 2.25, "polarisation_of_plasmon_and_onset": "along c", "lowest_plasmon_eV": 11.99, "interband_onset_eV": null, "reflectance_percent": {"450 nm": 59, "550 nm": 58, "633 nm": 59, "650 nm": 60}, "permittivity_at_633_nm": {"ε1": -0.04, "ε2": 26}, "interband_ε2": {"0.5 eV": 35, "0.75 eV": 21, "1 eV": 30, "1.25 eV": 39, "1.5 eV": 32, "2 eV": 26, "3 eV": 15, "5 eV": 6.5}, "plasmonic_quality_−ε1/ε2_at_633_nm": 0.0, "colour_CIELAB": {"L*": 81, "a*": 0, "b*": 0, "C*": 0}, "sunlight_absorbed_by_an_opaque_piece_percent": 41, "daylight_through_a_10_nm_film_percent": 17, "width_of_hyperbolic_range_eV": 0.0, "absorption_of_a_small_sphere_in_water_um2_per_um3": {"400 to 700 nm": 13, "700 to 1350 nm": 3.5}, "mean_interband_ε2_from_800_to_2500_nm": 30}, "ground_state": {"method": "r²SCAN", "program": "dft", "energy_above_hull_meV_per_atom": 31, "magnetic_order": "none"}, "notes_on_the_results": {"notes": ["The free electrons' plasma energy is 3.13 eV (2.3 along a, 3.5 along b and 3.5 along c). The plasmon is given for light polarised along c, where the crystal conducts best. That polarisation's ε₁ first rises through zero at 0.85 eV, but with an ε₂ of 17 that is too damped to count as a plasmon. The lowest zero that is sharp, or has little loss, is the plasmon at 11.99 eV.", "Up to 8 eV, the mean ε₂ of the transitions between bands has a local peak of 39 at 1.2 eV. For light polarised along c, the ε₂ of the transitions between bands is already over 1 at 0.3 eV, the lowest energy that is looked at, so no onset is given. A clear window, in which it stays under 1 just above the plasmon, is looked for only where the plasmon lies under 5 eV.", "At 633 nm, by axis, ε is −9.0 + 23i along a, 1.3 + 26i along b and 7.6 + 29i along c. Depending on the polarisation, it reflects 64% along a, 57% along b and 56% along c, a contrast of 8 points.", "The absorption of a small sphere of it in water has no strong, clear peak between 0.5 and 5 eV, but rises to 80 μm² per μm³ by 5 eV. The sphere's plasmon needs ε₁ near −3.5 and a small ε₂.", "From 1.32 eV to 2.33 eV, ε₁ is negative for one polarisation and positive for another, and that is the widest of several such stretches. But to count as hyperbolic it has to be larger in size than ε₂ in both, and no such range is 0.05 eV wide. Within that stretch it comes nearest at 1.77 eV, where ε is −11 + 30i along a, 3.4 + 31i along b and 11 + 30i along c."]}, "run_times": {"this_property": ["r²SCAN single point with independent-particle optics (12 atoms, 288 k-points, 144-point k-mesh for the optics, 154 bands, k·p interpolation between the k-points): 2.0 min on 4 vCPUs (AMD EPYC)."]}}